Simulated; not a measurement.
{"formula": "Y6Sb3AsSe2", "space_group": "C2/m", "property": "orbital make-up of the electronic states", "method": {"name": "r²SCAN+rVV10, with Löwdin's projections of the states", "program": "our DFT code", "known_error": "In our tests on 61 crystals, our DFT code and VASP agreed within 0.05 eV on a centre and 1 point on a share nine times in ten, but another choice of orbitals often changes a share by 10 to 60% of itself, and typically moves a centre by 0.1 eV, or by 0.3 for an early metal's d and 0.7 for a metal's p."}, "notes": ["Our DFT code projects the states on free atoms' orbitals, made orthogonal by Löwdin's method, and our own script averages over energy, so counts and shares are approximate.", "A shell's centre is the mean energy of the middle 80% of its filled states, over all its element's atoms, and its marks are the means around their 10% and 90% points. Its count includes its share of the bonds, so a formally empty shell has one too.", "Energies are from the Fermi level, and states are counted down to −17 eV. A shell may have gaps between its marks, so its centre is a mean and needn't be a level. Weight in a distant band can pull a mark far out, and the centre too.", "Densities of states are of both spins, and are converged to about 5%, except beside narrow peaks and in dips. Those at the Fermi level are averaged over about 0.1 eV, so beside a steep edge they take in its tail.", "The rest of the states lies in shells that aren't named, such as most elements' outer s, or in no orbital, as between the atoms. Most metals' empty p shells aren't projected on, so their neighbours' counts and shares take in part of that weight.", "The d shell of Y is wide enough to take in part of the neighbours' states, so its weight in the filled states and at the Fermi level can be too high.", "These states are calculated without spin–orbit coupling, which would split Sb 5p and Se 4p."], "values": {"filled_shells": {"Y 4d": {"electrons_per_atom": 2.0, "centre_eV": null, "lower_mark_eV": null, "upper_mark_eV": -0.8}, "Sb 5s": {"electrons_per_atom": 1.5, "centre_eV": -9.8, "lower_mark_eV": -10.2, "upper_mark_eV": -9.0}, "Sb 5p": {"electrons_per_atom": 3.9, "centre_eV": -2.86, "lower_mark_eV": -4.4, "upper_mark_eV": -1.8}, "As 4s": {"electrons_per_atom": 1.5, "centre_eV": -11.47, "lower_mark_eV": -11.5, "upper_mark_eV": -10.8}, "As 4p": {"electrons_per_atom": 4.0, "centre_eV": -3.34, "lower_mark_eV": -4.5, "upper_mark_eV": -2.2}, "Se 4p": {"electrons_per_atom": 4.7, "centre_eV": -4.9, "lower_mark_eV": -5.6, "upper_mark_eV": -3.4}}, "states_at_the_fermi_level_per_eV_per_atom": 0.28, "mean_states_per_eV_per_atom_in_ranges_from_the_fermi_level": {"−1.5 to 0 eV": 0.14, "−0.3 to 0 eV": 0.24, "0 to 0.3 eV": 0.36, "0 to 1.5 eV": 0.53}, "shares_at_the_fermi_level_percent": {"Y 4d": 81, "Sb 5p": 8, "Se 4p": 3, "As 4p": 2, "the rest": 6}, "states_at_the_fermi_level_per_eV_per_atom_of_its_element": {"Y 4d": 0.45, "Sb 5s": 0.003, "Sb 5p": 0.091, "As 4s": 0.004, "As 4p": 0.066, "Se 4p": 0.054}}, "structure": {"cell": {"a": 7.318, "b": 12.677, "c": 7.319, "beta": 109.46}, "sites": [["Y", "4i", 0.2535, 0, 0.7399], ["Y", "8j", 0.2426, 0.3366, 0.7379], ["Sb", "2a", 0, 0, 0], ["Sb", "4g", 0, 0.3309, 0], ["As", "2d", 0, 0.5, 0.5], ["Se", "4h", 0, 0.166, 0.5]], "relaxed_in": "r²SCAN+rVV10", "starting_structure": "a calculated one from the Alexandria database"}, "ground_state": {"method": "r²SCAN+rVV10", "program": "our DFT code", "energy_above_hull_meV_per_atom": 17, "magnetic_order": "none"}, "notes_on_the_results": {"notes": ["Part of Y 4d lies far down, among the s bands, which pull its lower mark down to −8.8 eV, and can pull its centre too, which comes out at −3.44 eV, so neither is given as a value.", "Within 1.5 eV of the Fermi level the density of states, per eV and atom and averaged over about 0.1 eV, is highest (0.83) at the upper end of that range. Within 1.5 eV of the Fermi level it is lowest (0.081) at −1.15 eV."]}, "run_times": {"this_property": ["Our DFT code, r²SCAN+rVV10 single point with density of states (12 atoms, 180 k-points, 1,210-point k-mesh for the density of states): 59 s on 16 vCPUs (AMD EPYC)."]}}